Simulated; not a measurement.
{"formula": "CaSnS2F", "space_group": "P4/nmm", "property": "electric field gradients and quadrupole couplings", "method": {"name": "r²SCAN+rVV10", "program": "dft", "known_error": "In our tests on 74 crystals, 83 quadrupole couplings of various elements lay typically 10% from the measured ones, and within 25% four times in five, though small ones can be far off."}, "notes": ["The gradients are for atoms at rest. Vzz is the tensor's principal value of largest size. A coupling is the size of eQVzz/h, for the isotope's tabulated quadrupole moment Q (Stone, IAEA, INDC(NDS)-0833, 2021). A site's number counts its element's sites in the structure's order.", "Spin–orbit coupling is left out, which can move the gradients at and beside Sn. In our tests it moved some heavy elements' by next to nothing, and Bi's in Bi₂Se₃ by over half."], "caution": "Some of these results are doubtful; see the notes after them.", "structure": {"origin_choice": 2, "cell": {"a": 3.761, "c": 14.019}, "sites": [["Ca", "2c", 0.25, 0.25, 0.0967], ["Sn", "2c", 0.25, 0.25, 0.6426], ["S", "2c", 0.25, 0.25, 0.396], ["S", "2c", 0.25, 0.25, 0.814], ["F", "2a", 0.75, 0.25, 0]], "relaxed_in": "r²SCAN+rVV10", "starting_structure": "a calculated one from the Alexandria database"}, "values": {"sites": {"Ca": {"Vzz_1e21_V_per_m2": 1.11, "asymmetry": 0.0, "isotope": "43Ca", "quadrupole_coupling_size_MHz": 1.1, "highest_NQR_line_MHz": 0.235}, "Sn": {"Vzz_1e21_V_per_m2": -16.7, "asymmetry": 0.0}, "S1": {"Vzz_1e21_V_per_m2": -15.1, "asymmetry": 0.0, "Vzz_axis": "along c", "isotope": "33S", "quadrupole_coupling_size_MHz": 25.3, "highest_NQR_line_MHz": 12.6}, "S2": {"Vzz_1e21_V_per_m2": 12.1, "asymmetry": 0.0, "Vzz_axis": "along c (towards a neighbouring Sn)", "isotope": "33S", "quadrupole_coupling_size_MHz": 20.3, "highest_NQR_line_MHz": 10.2}, "F": {"Vzz_1e21_V_per_m2": 1.54, "asymmetry": 0.0}}}, "ground_state": {"method": "r²SCAN+rVV10", "program": "dft", "energy_above_hull_meV_per_atom": 45, "magnetic_order": "none"}, "notes_on_the_results": {"notes": ["By Löwdin's projections, S1's p orbital along the axis of Vzz holds 1.79 electrons, and the two across it 1.40 each on average; S2's p orbital along the axis of Vzz holds 1.37 electrons, and the two across it 1.72 each on average. These counts move charge from anions to cations, so they compare only between sites with like neighbours, and to about 0.03 electron. In our tests such counts followed large changes of a gradient, but not always those of about 10%.", "At Ca, Sn and F, a coarser mesh of k-points may change the gradient by up to a quarter, or by 0.04 × 10²¹ V/m² where it is small."]}, "run_times": {"this_property": ["r²SCAN+rVV10 single point with electric field gradients, 2 runs (10 atoms): 12 s (972 k-points) and 15 s (1,936 k-points) on 16 vCPUs (AMD EPYC).", "r²SCAN+rVV10 single point (10 atoms, 486 k-points): 29 s on 4 vCPUs (AMD EPYC).", "Together these used 9.1 vCPU-minutes."]}}